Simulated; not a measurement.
{"formula": "CaYGa4", "space_group": "I-4m2", "property": "orbital make-up of the electronic states", "method": {"name": "r²SCAN, with Löwdin's projections of the states", "program": "our DFT code", "known_error": "In our tests on 61 crystals, our DFT code and VASP agreed within 0.05 eV on a centre and 1 point on a share nine times in ten, but another choice of orbitals often changes a share by 10 to 60% of itself, and typically moves a centre by 0.1 eV, or by 0.3 for an early metal's d and 0.7 for a metal's p."}, "notes": ["Our DFT code projects the states on free atoms' orbitals, made orthogonal by Löwdin's method, and our own script averages over energy, so counts and shares are approximate.", "A shell's centre is the mean energy of the middle 80% of its filled states, over all its element's atoms, and its marks are the means around their 10% and 90% points. Its count includes its share of the bonds, so a formally empty shell has one too.", "Energies are from the Fermi level, and states are counted down to −17 eV. A shell may have gaps between its marks, so its centre is a mean and needn't be a level. Weight in a distant band can pull a mark far out, and the centre too.", "Densities of states are of both spins, and are converged to about 5%, except beside narrow peaks and in dips. Those at the Fermi level are averaged over about 0.1 eV, so beside a steep edge they take in its tail.", "The rest of the states lies in shells that aren't named, such as most elements' outer s, or in no orbital, as between the atoms. Most metals' empty p shells aren't projected on, so their neighbours' counts and shares take in part of that weight.", "The empty d shell of Ca is projected on for the shares, and not for the counts.", "The d shells of Ca and Y are wide enough to take in part of the neighbours' states, so their weight in the filled states and at the Fermi level can be too high."], "values": {"filled_shells": {"Y 4d": {"electrons_per_atom": 1.9, "centre_eV": -1.99, "lower_mark_eV": -6.9, "upper_mark_eV": -0.2}, "Ga 4s": {"electrons_per_atom": 1.0, "centre_eV": -6.97, "lower_mark_eV": -9.2, "upper_mark_eV": -3.1}, "Ga 4p": {"electrons_per_atom": 2.5, "centre_eV": -2.66, "lower_mark_eV": -7.2, "upper_mark_eV": -0.5}}, "states_at_the_fermi_level_per_eV_per_atom": 0.47, "mean_states_per_eV_per_atom_in_ranges_from_the_fermi_level": {"−1.5 to 0 eV": 0.53, "−0.3 to 0 eV": 0.52, "0 to 0.3 eV": 0.45, "0 to 1.5 eV": 0.31}, "shares_at_the_fermi_level_percent": {"Ga 4p": 48, "Y 4d": 33, "Ca 3d": 14, "Ga 4s": 2, "the rest": 3}, "states_at_the_fermi_level_per_eV_per_atom_of_its_element": {"Ca 3d": 0.41, "Y 4d": 0.93, "Ga 4s": 0.017, "Ga 4p": 0.34}}, "structure": {"cell": {"a": 4.181, "c": 14.811}, "sites": [["Ca", "2a", 0, 0, 0], ["Y", "2c", 0, 0.5, 0.25], ["Ga", "4e", 0, 0, 0.4165], ["Ga", "4f", 0, 0.5, 0.6682]], "relaxed_in": "r²SCAN", "starting_structure": "a calculated one from the Alexandria database"}, "ground_state": {"method": "r²SCAN", "program": "our DFT code", "energy_above_hull_meV_per_atom": 46, "magnetic_order": "none"}, "notes_on_the_results": {"notes": ["Within 1.5 eV of the Fermi level the density of states, per eV and atom and averaged over about 0.1 eV, is highest (0.69) at −1.35 eV. It stays above half of that from −2.93 to +0.53 eV, which reaches beyond those 1.5 eV. Within 1.5 eV of the Fermi level it is lowest (0.19) at +0.90 eV."]}, "run_times": {"this_property": ["Our DFT code, r²SCAN single point with density of states, 2 runs (6 atoms, 9×9×9 k-mesh, 16×16×16 k-mesh for the density of states): 24 to 25 s each on 16 vCPUs (AMD EPYC).", "Of these, the runs added for the analysis of the shells (methods run: r²SCAN) used 6.4 vCPU-minutes.", "Of these, the runs added for the analysis of the Fermi level (methods run: r²SCAN) used 6.7 vCPU-minutes.", "A calculation may also rest on runs that weren't added for it."]}}